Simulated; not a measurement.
{"formula": "BiOBr", "space_group": "P4/nmm", "property": "electric field gradients and quadrupole couplings", "method": {"name": "r²SCAN+rVV10", "program": "dft", "known_error": "In our tests on 74 crystals, 83 quadrupole couplings of various elements lay typically 10% from the measured ones, and within 25% four times in five, though small ones can be far off."}, "notes": ["The gradients are for atoms at rest. Vzz is the tensor's principal value of largest size. A coupling is the size of eQVzz/h, for the isotope's tabulated quadrupole moment Q (Stone, IAEA, INDC(NDS)-0833, 2021, and for Bi arXiv:2503.19488). The gradients are calculated with harder PAW data than usual, which can change the gradients at elements other than Bi by about a tenth.", "Spin–orbit coupling is left out, which can move the gradients at and beside Bi. In our tests it moved some heavy elements' by next to nothing, and Bi's in Bi₂Se₃ by over half.", "The remaining notes are on the crystal's structure and ground state.", "Without spin–orbit coupling, a wide gap in r²SCAN+rVV10 of an oxide of Bi is typically within about 10% of the measured edge of absorption.", "With spin–orbit coupling a gap in r²SCAN+rVV10 is usually too narrow, so it needn't be nearer the real one than the gap without."], "structure": {"origin_choice": 2, "cell": {"a": 3.919, "c": 8.161}, "sites": [["Bi", "2c", 0.25, 0.25, 0.1525], ["O", "2a", 0.75, 0.25, 0], ["Br", "2c", 0.25, 0.25, 0.6576]], "relaxed_in": "r²SCAN+rVV10", "starting_structure": "a measured one from the Crystallography Open Database"}, "values": {"sites": {"Bi": {"Vzz_1e21_V_per_m2": -11.3, "asymmetry": 0.0, "Vzz_axis": "along c", "isotope": "209Bi", "quadrupole_coupling_size_MHz": 116, "highest_NQR_line_MHz": 19.3}, "O": {"Vzz_1e21_V_per_m2": -0.61, "asymmetry": 0.0, "isotope": "17O", "quadrupole_coupling_size_MHz": 0.381, "highest_NQR_line_MHz": 0.114}, "Br": {"Vzz_1e21_V_per_m2": -5.2, "asymmetry": 0.0, "isotope": "79Br", "quadrupole_coupling_size_MHz": 38.8, "highest_NQR_line_MHz": 19.4}}}, "ground_state": {"method": "r²SCAN+rVV10", "program": "dft", "energy_above_hull_meV_per_atom": 0, "magnetic_order": "none"}, "notes_on_the_results": {"notes": ["By Löwdin's projections, Bi's p orbital along the axis of Vzz holds 0.60 electrons, and the two across it 0.57 each on average. These counts move charge from anions to cations, so they compare only between sites with like neighbours, and to about 0.03 electron. In our tests an imbalance of under 0.2 electron followed the gradient poorly."]}, "run_times": {"this_property": ["r²SCAN+rVV10 single point with electric field gradients (6 atoms, 294 k-points, 800 eV cutoff): 22 s on 4 vCPUs (AMD EPYC).", "r²SCAN+rVV10 single point (6 atoms, 294 k-points): 6 s on 4 vCPUs (AMD EPYC).", "Together these used 1.9 vCPU-minutes."]}}